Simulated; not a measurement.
{"title": "Diffusion of Al through CsCl-type RuSi, by Si vacancies", "series": ["Al in silicides, on a non-metal's site", "Guests in CsCl-type RuSi, on the Si site"], "method": "Plane-wave PAW DFT in our DFT code, in a neutral periodic cell of the ideal crystal, of fixed size, at 0 K, with no zero-point energy or spin–orbit coupling. The learned potential PET-OMat-S 1.0 proposed starting structures, and gives none of the values. r²SCAN relaxed them with quicker settings: a 2×2×2 k-mesh, a smearing of 0.2 eV, coarser grids, larger cores for a host's late metals, and plane waves that fade out around 390 eV. r²SCAN's energies are single points at those structures, on a 6×6×6 mesh (interpolated from a coarser one) with that cutoff at 450 eV and a search for lower electronic and magnetic states, and are extrapolated from a smearing of 0.1 eV to none. PBEsol, RPBE and optB86b-vdW gave single points on the coarse mesh, with spin only where r²SCAN has moments and with those structures stretched to each one's own lattice, and take r²SCAN's correction for the mesh.", "search": "The potential found 11 forms and tried 67 paths between them. r²SCAN then made 11 relaxations, screened the saddles that could matter by single points, and made 2 climbing-image elastic bands, from bent starts. No saddle's vibrations were calculated. The search allows one vacancy, within 5.3 Å of the guest, and at most one host atom on a wrong site, so it leaves out clusters of vacancies. This is diffusion through the perfect lattice, while in a real film grain boundaries are often much faster.", "definitions": "The migration barrier is the highest saddle of the lowest path found on which the guest can travel without end, over the defect's lowest form. The pair has to travel as a whole, so the vacancy must also get round the guest, or leave it and come back. A binding energy is positive where the two attract. The activation energies are the highest saddle over the lone guest on its site, with and without the cost of making the vacancy, and hold at low temperature while few guests are paired. But where a vacancy costs less than the binding energy, most guests on these sites are paired in equilibrium, so the one with equilibrium vacancies counts from the pair, and equals the migration barrier. Clusters aren't allowed for. A guest that prefers another sort of site has to pay that difference too. A removed host atom goes to a reservoir at either of two limits. Each is where the host meets that pure element (hexagonal close-packed Ru; diamond-cubic Si) or, if that comes first, where the other element's vacancies cost nothing. Each method has its own limits, which are named as in r²SCAN. These are outer bounds, which ignore antisites, the host's other compounds and any that the guest would form. A relaxation volume is by how much the defect would swell a free crystal, and directions are on the conventional cell's three axes.", "known_errors": "Against measurements, the main method's activation energies with equilibrium vacancies, taken at a pure element's chemical potential or midway between the two and not at these records' narrower limits, were 51% off on average (2.25 eV, and at worst 101% too high, for Mo in MoSi₂) for 10 cases in TiC, ZrC, NbC, NiAl, MoSi₂, TiSi₂, CoSi₂ and TiN, and 9 were too high. That misses our mark for the values. The other functionals erred alike. The cell's size and the search's limits explain a part. The rest, which wasn't tested, is probably that real samples are off stoichiometry, and diffuse by clusters of defects or along boundaries. So diffusion in a real film may be many decades faster. The barrier wasn't checked apart from the other terms. In tests, a final mesh 1.6 times as dense moved 9 barriers by 0.01 eV on average (0.4% of their size, and 0.03 eV at most), and 21 vacancies' formation energies by 0.03 eV on average (1.4% of their size, and 0.13 eV at most). Cells of twice the size moved 14 barriers by 0.09 eV on average (3.0% of their size, and 0.39 eV at most), and 12 vacancies' formation energies by 0.07 eV on average (2.3% of their size, and 0.29 eV at most). VASP in our DFT code's place moved 7 barriers by 0.01 eV on average (0.3% of their size, and 0.02 eV at most), and 4 vacancies' formation energies by 0.01 eV on average (0.3% of their size, and 0.02 eV at most). The search can miss a lower path or form. Of 53 routes that a test searched again, twice as hard and with other potentials, 4 ended with a saddle or a resting form over 0.1 eV lower, and 2 with one that much higher, by up to 23% of the barrier. Binding energies are less sure in proportion. The denser mesh moved 7 of them by 0.03 eV on average (9% of their size, and 0.06 eV at most), and the larger cells moved 10 by 0.04 eV (10%, and 0.14 eV at most).", "host": {"name": "CsCl-type RuSi", "structure": "CsCl type", "space_group": "Pm-3m (221)", "r²SCAN lattice constants, Å": [2.914, 2.914, 2.914], "r²SCAN bulk modulus, GPa": 279, "supercell": "108 sites, at least 12.36 Å from their images", "formation energy, eV per atom": {"r²SCAN": -0.65, "PBEsol": -0.71, "RPBE": -0.6, "optB86b-vdW": -0.59}, "r²SCAN mean Bader charges, e": {"Ru": -0.78, "Si": 0.78}, "r²SCAN chemical potentials, in eV from the pure elements'": {"Si-rich": {"Ru": -1.3, "Si": 0.0}}}, "values": {"migration barrier, eV": {"r²SCAN": 2.66, "PBEsol": 2.54, "RPBE": 2.36, "optB86b-vdW": 2.35}, "vacancy's formation energy, eV": {"against pure Si": {"PBEsol": 0.92, "RPBE": 0.47, "optB86b-vdW": 0.6}, "Ru-rich (where Si vacancies cost nothing)": {"r²SCAN": 0.0, "PBEsol": 0.0, "RPBE": 0.0, "optB86b-vdW": 0.0}, "Si-rich": {"PBEsol": 0.92, "RPBE": 0.47, "optB86b-vdW": 0.6}}, "activation energy with equilibrium vacancies, eV": {"Ru-rich (where Si vacancies cost nothing)": {"r²SCAN": 2.81, "PBEsol": 2.64, "RPBE": 2.41, "optB86b-vdW": 2.4}, "Si-rich": {"r²SCAN": 3.08, "PBEsol": 3.56, "RPBE": 2.88, "optB86b-vdW": 3.0}}, "binding energy of the lowest pair, eV": {"r²SCAN": -0.15, "PBEsol": -0.1, "RPBE": -0.05, "optB86b-vdW": -0.05}, "activation energy at a fixed concentration of vacancies, eV": {"r²SCAN": 2.81, "PBEsol": 2.64, "RPBE": 2.41, "optB86b-vdW": 2.4}, "r²SCAN binding energy of a pair 5.05 Å apart, eV": -0.19, "the path's highest hop that moves the guest": {"in which": "the guest moves 2.78 Å", "its top over the lowest pair, eV": {"r²SCAN": 2.66, "PBEsol": 2.54, "RPBE": 2.36, "optB86b-vdW": 2.35}}, "directions": "That barrier is for travel in all three dimensions."}, "rates": {"about": "Each is log₁₀ of a rate in s⁻¹, as ν exp(−E/kT) with that functional's energy. ν is 7.6 THz, the frequency in a sine-shaped well of the limiting hop's r²SCAN height, length and mass. That leaves out the entropy and the number of equivalent hops, which can add two or more decades, and an error of 0.1 eV is 0.75 decades at 400 °C.", "one pair's passages over the highest saddle": {"100 °C": {"r²SCAN": -23.0, "PBEsol": -21.4, "RPBE": -18.9, "optB86b-vdW": -18.8}, "400 °C": {"r²SCAN": -7.0, "PBEsol": -6.1, "RPBE": -4.8, "optB86b-vdW": -4.7}, "800 °C": {"r²SCAN": 0.4, "PBEsol": 1.0, "RPBE": 1.8, "optB86b-vdW": 1.9}}}, "the lowest form, in r²SCAN": {"form": "The guest is on a site of Si, 0.01 Å from its centre. Empty site: Si (4.1 Å from the guest).", "guest's nearest atoms' distances, Å": {"Ru": [2.54, 2.55, 2.57, 2.57, 2.57, 2.57, 2.57, 2.57], "Si": [2.87, 2.87, 2.88, 2.88, 2.89, 2.89]}, "guest's Bader charge, e": 2.24, "guest's Bader volume, Å³": 4.2, "guest's moment, μB": 0.0, "relaxation volume, Å³": -5.4, "atoms around the guest (x y z from it, Å)": "Ru 1.45 -1.51 1.45; Ru 1.45 1.51 1.45; Ru -1.48 -1.48 -1.49; Ru 1.48 -1.47 -1.50; Ru -1.48 1.48 -1.48; Ru -1.49 -1.48 1.48; Ru -1.50 1.47 1.48; Ru 1.48 1.48 -1.49; Si 0.01 -2.87 0.02; Si 0.01 2.87 0.02; Si 2.88 0.00 0.09; Si 0.09 0.00 2.88; Si 0.00 0.00 -2.89; Si -2.89 0.00 0.00"}, "the highest saddle, in r²SCAN": {"on a hop in which": "the guest moves 2.78 Å", "guest's nearest atoms' distances, Å": {"Ru": [2.28, 2.28, 2.28, 2.28]}, "guest's Bader charge, e": 2.01, "guest's Bader volume, Å³": 6.1, "guest's moment, μB": 0.0, "relaxation volume, Å³": 1.1, "atoms around the guest (x y z from it, Å)": "Ru -1.61 0.00 1.61; Ru -1.61 0.00 -1.61; Ru 1.61 0.00 1.61; Ru 1.61 0.00 -1.61; Si -2.86 1.47 0.00; Si -2.86 -1.47 0.00; Si 0.00 1.47 2.86; Si 0.00 -1.47 2.86; Si 0.00 -1.47 -2.86; Si 0.00 1.47 -2.86; Si 2.86 1.47 0.00; Si 2.87 -1.47 0.00"}, "path": {"about": "Energies here are r²SCAN's with the quicker settings, over form A, which is the lowest with the final ones. These hops can be repeated without end, and each round advances the guest by 1.68 Å along [1 1 -1] on average.", "forms": {"A": {"energy, eV": 0.0, "form": "The guest is on a site of Si, 0.01 Å from its centre. Empty site: Si (4.1 Å from the guest)."}, "B": {"energy, eV": 0.17, "form": "The guest is on a site of Si, 0.07 Å from its centre. Empty site: Si (2.8 Å from the guest)."}}, "hops": [{"from": "A", "to": "B", "in which": "an atom of Si moves 2.72 Å", "top, eV": 1.92}, {"from": "B", "to": "B", "in which": "the guest moves 2.78 Å", "top, eV": 2.65}, {"from": "B", "to": "A", "in which": "an atom of Si moves 2.72 Å", "top, eV": 1.92}]}, "run_times": ["r²SCAN relaxation of the perfect supercell, in our DFT code (108 atoms): 90 s on 16 vCPUs (Intel Xeon).", "r²SCAN single points at the full cutoff, on the fine mesh with a search for lower electronic states, and on the coarse mesh, in our DFT code, 6 runs (107 to 108 atoms): 40 to 47 s each on one H100.", "single points in PBEsol, RPBE, optB86b-vdW, in our DFT code, 4 runs (107 to 108 atoms): 11 to 18 s each on one H100.", "relaxations of a reference crystal or molecule in each functional, in our DFT code, 8 runs (1 to 8 atoms): 5 to 13 s each on 8 vCPUs (AMD EPYC).", "a search for forms and paths with the learned potential PET-OMat-S 1.0, which only proposes structures (107 atoms): 591 s on 8 vCPUs (Intel Xeon).", "a stretch of the search for the lowest path, which is many r²SCAN relaxations and elastic bands, in our DFT code (107 atoms): 66 s on one H100.", "a search for single sites' forms with the learned potential PET-OMat-S 1.0, which only proposes structures, 2 runs (107 to 108 atoms): 60 to 144 s each on 4 vCPUs (AMD EPYC, Intel Xeon).", "r²SCAN relaxations of one site, in our DFT code, 2 runs (107 to 108 atoms): 54 to 81 s each on 8 vCPUs (AMD EPYC, AMD EPYC 9755)."]}